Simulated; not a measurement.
{"formula": "CeSnOSe2", "space_group": "P4/nmm", "property": "band gap", "method": {"name": "HSE06, without phonons or spin–orbit coupling", "program": "dft", "known_error": "In our tests HSE06 left no gap in two magnets that are measured to have one of about 1 eV or more."}, "notes": ["The calculation keeps the crystal's symmetry, so it could miss a gap that needs orbitals or charges to order, or atoms to pair.", "The remaining notes are on the crystal's structure and ground state.", "r²SCAN leaves the 4f electron of trivalent Ce at the Fermi level, which can make an insulator a metal. A partly filled 4f shell has several states in r²SCAN, and a calculation can end in one that is up to 0.1 eV per atom above the lowest.", "r²SCAN+rVV10 can give a metal moments that are too large, or that the real one lacks, and can choose the wrong order."], "caution": "The crystal's structure or ground state is in some doubt; see the notes after the results.", "values": {"band_gap_eV": 0.0, "sizes_of_the_largest_moments_within_atomic_spheres_μB": {"Ce": 0.76}}, "structure": {"origin_choice": 2, "cell": {"a": 3.985, "c": 14.148}, "sites": [["Ce", "2c", 0.25, 0.25, 0.0875], ["Sn", "2c", 0.25, 0.25, 0.6231], ["O", "2a", 0.75, 0.25, 0], ["Se", "2c", 0.25, 0.25, 0.3939], ["Se", "2c", 0.25, 0.25, 0.8123]], "relaxed_in": "r²SCAN+rVV10", "starting_structure": "a calculated one from the Alexandria database"}, "ground_state": {"method": "r²SCAN+rVV10", "program": "dft", "energy_above_hull_meV_per_atom": 0, "band_gap_eV": 0.0, "band_gap_with_spin_orbit_eV": 0.0, "magnetic_order": "ferromagnetic", "kind_of_order_is_decided_in_this_method": false}, "notes_on_the_results": {"notes": ["Neither spin has a gap at the Fermi level in HSE06.", "The remaining notes are on the crystal's structure and ground state.", "The magnetic order is undecided, since the lowest states are too close to rank with confidence."]}, "run_times": {"this_property": ["HSE06 single point with band energies, with its SCF unconverged, 2 runs (10 atoms, 98 k-points, bands at 9 k-points, spin-polarised): 3.1 to 6.4 min each on 16 vCPUs (Intel Xeon).", "PBEsol+U single point, 2 runs (10 atoms, 15 k-points, spin-polarised): 24 to 36 s each on 4 vCPUs (Intel Xeon).", "PBEsol+U search for the lowest filling of the orbitals (10 atoms, 15 k-points, spin-polarised, light settings): 2.8 min on 4 vCPUs (AMD EPYC).", "HSE06 single point with band energies (10 atoms, 98 k-points, bands at 9 k-points, spin-polarised): 11 min on 32 vCPUs (Intel Xeon).", "Together these used 8.8 vCPU-hours."]}}